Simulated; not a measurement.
{"formula": "ScIrBi", "space_group": "F-43m", "property": "plasma frequency and Fermi velocity", "method": {"name": "r²SCAN", "program": "The DFT code and BoltzTraP2 26.3.1", "known_error": "In our tests on 28 metals, its plasma frequencies missed the measured ones by 13% in the median and were mostly too high, most of all in the magnets Fe and FeSn, at 1.7 and 2.6 times the measured."}, "notes": ["BoltzTraP2 interpolated the bands from 120 irreducible k-points. The sums over the Fermi surface are at 300 K, without spin–orbit coupling. The plasma frequency is Drude's, unscreened. All electrons are taken to have one mean free path λ, which isn't calculated. Correlations that make electrons heavier are left out."], "values": {"plasma_frequency_eV": 4.42, "rms_fermi_velocity_1e5_m_per_s": 4.57, "resistivity_times_mean_free_path_1e-16_ohm_m2": 12.0}, "structure": {"cell": {"a": 6.441}, "sites": [["Sc", "4a", 0, 0, 0], ["Ir", "4c", 0.25, 0.25, 0.25], ["Bi", "4b", 0.5, 0.5, 0.5]], "relaxed_in": "r²SCAN", "starting_structure": "a calculated one from the Open Quantum Materials Database"}, "ground_state": {"method": "r²SCAN", "program": "dft", "energy_above_hull_meV_per_atom": 54, "magnetic_order": "none"}, "notes_on_the_results": {"notes": ["On their own k-mesh, these sums have 0.80 states per eV and atom at the Fermi level."]}, "run_times": {"this_property": ["r²SCAN single point with band energies, 3 runs (3 atoms, 9×9×9 k-mesh): from 7 s (bands at 47 k-points) to 19 s (bands at 320 k-points) on 4 vCPUs, summing to 35 s.", "BoltzTraP2, band interpolation and Boltzmann transport, 2 runs (3 atoms, 3 bands): 6 s (47 irreducible k-points) and 7 s (120 irreducible k-points) on 4 vCPUs (Intel Xeon).", "Together these used 3.2 vCPU-minutes."]}}